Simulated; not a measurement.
{"formula": "Sr2ScSbO6", "space_group": "P2_1/c", "property": "point defect", "of": {"defect": "Sr on Sc's site"}, "method": {"name": "r²SCAN supercell at one k-point, searched from several starting structures in PBEsol, relaxed in VASP, given its energies by single points in our DFT code, corrected for its size, and set against HSE06's band edges", "program": "VASP 6.6.1 for the supercells' structures, with our DFT code for their energies, our DFT code for the band edges and the permittivity, and pydefect 0.10.1 for the correction", "known_error": "This sort of defect wasn't checked systematically, but donors' levels deeper than 0.1 eV were 0.4 eV from measured ones on average, and anion vacancies' 0.6 eV, and localised holes were up to 0.8 eV too deep; formation energies were 0.5 eV off for Schottky and Frenkel pairs, nearly all in halides, and a like calculation of neutral oxygen vacancies was 0.8 eV off. All those tests but the oxygen vacancies' had VASP's energies for the supercells, and not our DFT code's. The cells weren't relaxed again in our DFT code, which would usually change the energies only slightly. A capture's relaxation and emission peak are more sensitive to that."}, "notes": ["Charges from +3 to −1 were calculated, in a supercell of 80 atoms whose images lie 11.4 Å apart. There, at one mean-value k-point, away from Γ, VASP relaxed 16 defect structures with PBEsol, and then, with r²SCAN, the best at each charge that the defect held. A relaxation stops, often at its first step in the second functional, once it is predicted to gain under 4 meV more in the first or 8 meV in the second, and that gain is counted. One that runs out of steps may have up to 50 meV left. The size correction (after Kumagai and Oba) uses a static permittivity of 18 to 21 by axis.", "The remaining notes are on the crystal's structure and ground state.", "The gap in r²SCAN is typically 20 to 30% too narrow, by our tests."], "caution": "Some of these results are doubtful; see the notes after them.", "values": {"host_band_gap_eV": 5.71, "stable_charges": [0, -1], "further_charges_may_be_stable": true, "transition_levels": [{"charges": "0/-1", "above_valence_band_eV": 1.21, "below_conduction_band_eV": 4.49, "kind": "hole localised at the defect"}], "formation_energy_with_fermi_level_at_valence_band_top_eV": {"+1": null, "0": 2.19, "-1": 3.41}, "formation_energy_with_fermi_level_in_mid_gap_eV": 0.55, "growth_for_these_energies": {"favours_the_defect": "most", "chemical_potentials_from_elements_at_0_K_eV": {"Sr": -4.85, "Sc": -8.73}, "in_equilibrium_with": ["O₂ gas at 1000 K and 1 bar", "solid Sr₆Sb₂O₁₁ (structure by analogy)"]}, "opposite_growth": {"chemical_potentials_from_elements_at_0_K_eV": {"Sr": -4.73, "Sc": -6.13}, "in_equilibrium_with": ["solid Sb₂O₃ from the Materials Project", "solid Sc₂O₃ from the Materials Project"], "adds_to_formation_energy_eV": 2.48}, "unpaired_electrons": {"0": 1, "-1": 0}, "capture_of_a_carrier": {"charge_before": 0, "captures": "electron", "zero_phonon_line_eV": 4.49, "relaxation_energy_eV": 1.44, "mean_phonon_energy_meV": 57, "huang_rhys_factor": 25.2, "classical_barrier_to_nonradiative_capture_eV": 1.62, "emission_peak_if_radiative_eV": 3.06, "emission_width_at_300_K_eV": 0.75}}, "structure": {"cell": {"a": 5.7, "b": 5.689, "c": 9.848, "beta": 125.3}, "sites": [["Sr", "4e", 0.254, 0.0167, 0.7503], ["Sc", "2a", 0, 0, 0], ["Sb", "2d", 0.5, 0, 0.5], ["O", "4e", 0.2001, 0.0074, 0.2568], ["O", "4e", 0.2641, 0.7212, 0.0296], ["O", "4e", 0.3098, 0.2333, 0.0297]], "relaxed_in": "r²SCAN", "starting_structure": "a calculated one from the Materials Project"}, "ground_state": {"method": "r²SCAN", "program": "our DFT code", "energy_above_hull_meV_per_atom": 0, "magnetic_order": "none"}, "notes_on_the_results": {"notes": ["Aligned by the mean electrostatic potential, HSE06's valence-band top lies 0.79 eV below r²SCAN's, and its conduction-band bottom 0.44 eV above r²SCAN's, whose gap is 4.47 eV with the supercell's settings. These values leave out spin–orbit coupling, which hardly changes the ground state's gap. Unless it is said below, a deep level stays put while those edges move, so its depth changes by that edge's shift.", "The formation energies and levels are from single points in our DFT code with r²SCAN, at the same k-point, on the structures that VASP relaxed: the perfect cell's and the defect's at charges of +3, +2, +1, 0 and −1, and also as the trapped hole distorts it. The elements' energies are our DFT code's too, as the chemical potentials are. The structures, the spins, the orbitals that decide which states count and the relaxation that follows a capture are VASP's. So are r²SCAN's own gap and band edges above, and the energy by which the perfect crystal traps a carrier, which therefore compares only roughly with the energies here.", "At the level (0/−1) the hole is localised on a pair of O that were 2.70 Å apart. Its energy is taken from the orbital that it empties, in the distorted cell with that orbital filled, since r²SCAN would spread it out, and moves with the valence-band top from r²SCAN to HSE06. It isn't known whether the defect can turn positive, since no starting structure put a second hole into the first one's distortion.", "At a charge of −1, it has 6 O at 2.29 Å, where Sc had 6 O at 2.09 Å. At a charge of 0 the defect has the localised hole. It is shared by two O, which close from 2.70 to 2.30 Å and hold 44% of its orbital each.", "At a charge of +1 it or the atoms near it can rearrange, but the best such structure that was found didn't come out stable: it has 6 O at 2.21 to 2.36 Å, where Sc had 6 O at 2.09 Å, and one O atom has moved 1.5 Å off its site, and two O have formed a bond of 1.51 Å.", "At a charge of 0 the defect can capture an electron from the conduction-band bottom, which frees 4.49 eV. The atoms then move, by 3.5 amu^½ Å in mass-weighted distance, and give 1.44 eV to phonons, so the emission peaks at 3.06 eV. Of that relaxation, 0.38 eV is the correction for the cell's size, mostly for the ions' polarisation beyond it. The motion and its forces are only those within the cell. By the forces that set off that motion, the phonons' mean energy is 57 meV, and so the Huang–Rhys factor is 25. That makes the band 0.68 eV wide at half its height in the cold, and 0.75 eV at 300 K. The two states' parabolas cross 1.6 eV up, which is the classical barrier to capture without light. Any error in HSE06's gap passes into these energies. Stiff modes rule the phonons' mean energy, so the Huang–Rhys factor is a lower bound. The electron is taken from its band's edge, though by this method it first traps itself in this crystal, by 0.66 eV, which would lower the zero-phonon line by as much. In our tests in GaN, this method's emission peaks were 0.15 to 0.9 eV too low.", "By this method a hole also traps itself in the perfect crystal, by 0.47 eV, so no more than the rest of its depth binds it to the defect.", "O₂ is taken as no richer than at 1000 K and 1 bar, and all else is at 0 K. With the Fermi level less than 2.30 eV below the conduction-band bottom its energy is below zero, so it would form until it had pushed the Fermi level back.", "Only the nearest neighbours are listed, so longer bonds may be left out. HSE06 often makes so wide a gap too narrow, by a few tenths of an eV or, in the widest, by over 2 eV, so levels may lie further from one edge or both than is given, and one just inside the true gap may be missed. The edges' error also passes into the formation energies of charged states, and of those with a shallow or localised carrier.", "With two or more holes, this defect may have a lower structure than the search found, since two O atoms can then bond, and not every pair was tried. So the values that this is likeliest to change aren't given, and the others are for the structures that were found."]}, "run_times": {"this_property": ["Our DFT code, r²SCAN single point, 8 runs: from 11 s (20 atoms, 36 k-points) to 3.4 min (80 atoms, 1 k-point, spin-polarised) on 4 vCPUs (Intel Xeon), summing to 14 min.", "Our DFT code, HSE06 single point with band energies (20 atoms, 24 k-points, bands at 3 k-points): 95 s on 16 vCPUs (Intel Xeon).", "Our DFT code, r²SCAN single point with band energies (20 atoms, 80 k-points, bands at 4 k-points): 30 s on 4 vCPUs (Intel Xeon).", "Our DFT code, r²SCAN DFPT Γ-point phonons, permittivity and Born charges with their ground state (20 atoms, 36 k-points, further k-points of its own for the field's response): 43 s on 16 vCPUs (AMD EPYC).", "pydefect, finite-size charge corrections, 21 runs: 2 to 4 s each on 4 vCPUs, summing to 47 s.", "Our DFT code, r²SCAN single point with band energies (20 atoms, 80 k-points, bands at 14 k-points): 41 s on 4 vCPUs (Intel Xeon).", "Its runs, timed or not, include those on the perfect crystal, and any on an element, but not those behind its hull of competing phases."]}}